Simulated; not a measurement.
{"material": "amorphous SiO₂/largely crystalline HfO₂ with an oxide layer of Dy, at 10.9×10¹⁴ cations/cm²", "family": "thinner and thicker dipole layers between amorphous silica and largely crystalline hafnia", "design": {"dopant": "Dy", "codopant": null, "share": 50, "cations": 12}, "added_cations_1e14_per_cm2": {"Dy": 10.88}, "method": "Learned potentials made this structure. NEP89 quenched the two films, and PET-MAD relaxed them, and then, with every mass set to 25 u, melted the middle of the stack at 5000 K, held it at 3200 K for 4.5 ps, cooled it to 1400 K in 9 ps and then to 100 K, and relaxed it. r²SCAN in our DFT code at 500 eV (PAW, Γ point, dipole correction) then relaxed it for up to 12 steps, towards 0.12 eV/Å. Atoms tagged 0 stayed where the potentials put them, and those tagged 2 moved as one body. The undoped stacks' and crystalline oxides' values were calculated beforehand in our DFT code, with the same PAW files. A threshold shift is the vacuum step of a blank, which is the same stack with a layer of HfO₂, less this stack's. The learned potential is poor for open 4f shells, so it melted Y in place of Dy, and only the DFT relaxation tells the two apart. There Dy is trivalent, with its 4f electrons held in the core, so their levels are left out of the gap. The blank's layer has as many cations as this one. What HSE06 adds to the blank is taken from a blank with eight. No cell was tested for whether bonds still join the silica to the hafnia.", "check_against_measurements": "At this dose the method failed its check. With La, Al and Y, mean shifts from the blank were 0.37 V off, where predicting no shift gives 0.29, though the three came out in the measured order. From the stack with no layer, which wasn't the check's zero, they were 0.20 V off. The measured values were interpolated or scaled from other doses, and the other elements and quantities are unchecked at this one. Measured with Dy alone, in other stacks: about −0.25 V from a 1 nm cap, of which an unknown share reached the interface (Van Elshocht et al., Journal of Vacuum Science and Technology B 27, 209, 2009).", "limits": "There is no silicon channel, gate metal or fixed charge, and the layer was put at the interface by hand. The potentials have no explicit long-range electrostatics. PET-MAD's energies favour large dipoles more than r²SCAN's do, so it probably exaggerates differences between layers. The slab's free faces can set its gap. The melt's height is fixed by an assumed volume for each oxide, which the added thickness mostly repeats.", "note": "This is one small glass. Its step scatters from glass to glass by 0.6 to 1.2 V, depending on the layer, so only the mean of many is a prediction. A state's shares are as our DFT code divides it among the atoms, and another division would give other shares.", "caution": "Some of these results are doubtful; see the notes after them.", "zero_of_the_shifts": "The blank only adds HfO₂ to HfO₂, which should shift nothing, yet its vacuum step lies 0.41 ± 0.05 V from that of the stack with no layer, for an unknown cause. So the zero of these shifts is unsure by about that much, and those from the blank were mostly more negative than the measured ones.", "threshold_shift_of_all_cells_V": {"mean": -0.648, "standard_error": 0.07, "cells": 127, "mean_from_the_stack_with_no_layer": -0.243}, "r2SCAN": {"vacuum_step_hafnia_less_silica_eV": -0.874, "slab_gap_eV": 3.85, "highest_filled_state_shares": {"Si": 0.0, "O": 0.95, "Hf": 0.03, "Dy": 0.01}, "lowest_empty_state_shares": {"Si": 0.0, "O": 0.4, "Hf": 0.59, "Dy": 0.01}, "threshold_shift_V": -0.85, "largest_force_left_eV_per_angstrom": 0.087, "dopants": {"Dy": {"effective_coordination_number": 5.23, "oxygen_bond_angstrom": 2.272, "share_of_its_oxygens_on_Si": 0.5, "share_of_its_oxygens_on_Hf": 0.55}}, "Si_O_Si_bridges": 39, "oxygens_on_one_Si": 18, "O_O_bonds": 0}, "structure_from_the_learned_potentials": {"cell_angstrom": [10.5, 10.5, 31.0], "elements": "Si Si O O Si O O Si O Si Si Si O O O O Si Si O O O O Si O O O O O Si O Si O O O O O Si O Si O Si O O O O O O O O O Si O Si Si Si Si O Si O O O O O Si Si O O O O O O Si O O O O O O Hf O O O O O Hf O O Hf O Hf O O Hf O O O Hf Hf O Hf Hf O O Hf O O O O Hf Hf O Hf Hf Hf O O O O Hf O O O O O O O Hf O Hf Hf O O Hf O O O O Hf Hf Hf O Hf O O O O Dy Dy O O O O O Dy Dy O Dy Dy O Dy O O Dy O Dy Dy O O O O Dy O Dy O", "tags": "100111101110010111010010101001011010100111000111111010001110000100111010112212212112222221111121121222211212222121211112221111112122212121211122111111111111111111111111111111", "positions_angstrom": [[9.786, 5.598, 13.734], [10.06, 7.42, 6.575], [2.42, 7.739, 7.713], [3.416, 7.98, 10.052], [1.254, 0.398, 15.98], [0.875, 3.25, 9.94], [7.108, 4.541, 10.967], [6.4, 3.985, 7.121], [6.994, 0.538, 11.359], [4.325, 7.0, 15.156], [6.744, 6.964, 15.894], [7.18, 6.887, 6.269], [9.618, 8.591, 7.627], [6.492, 8.328, 11.864], [2.889, 2.609, 8.637], [0.536, 9.516, 10.057], [1.328, 2.503, 11.347], [8.02, 3.974, 9.813], [6.654, 5.325, 6.179], [10.489, 5.378, 12.266], [2.307, 5.9, 5.918], [6.117, 7.909, 5.538], [3.736, 4.464, 11.805], [0.992, 3.598, 7.112], [4.224, 4.278, 10.253], [8.722, 7.001, 5.709], [9.601, 7.444, 10.964], [6.251, 1.048, 8.685], [8.091, 9.01, 7.992], [10.469, 6.853, 14.569], [3.432, 8.661, 8.564], [2.004, 1.0, 10.89], [1.578, 8.184, 11.933], [0.709, 1.144, 8.559], [4.978, 4.474, 12.827], [4.889, 4.062, 7.691], [10.242, 5.925, 10.772], [2.571, 5.163, 8.392], [4.986, 8.916, 6.163], [3.107, 5.17, 19.5], [1.552, 0.167, 9.532], [3.507, 8.232, 14.607], [0.806, 8.001, 5.671], [0.138, 6.085, 7.336], [6.625, 2.439, 6.54], [2.462, 6.857, 17.388], [8.231, 2.269, 9.934], [9.384, 4.918, 9.86], [5.127, 2.053, 15.277], [1.215, 6.308, 10.175], [2.392, 7.078, 10.956], [2.778, 10.134, 8.556], [0.022, 8.729, 11.387], [1.266, 2.675, 8.446], [3.678, 4.028, 8.758], [6.469, 0.862, 7.06], [3.243, 6.062, 11.868], [6.262, 9.828, 12.372], [7.818, 2.777, 14.35], [7.447, 4.266, 8.32], [7.717, 10.283, 7.004], [4.834, 8.659, 7.769], [3.55, 8.438, 5.476], [7.411, 0.817, 9.808], [1.484, 5.181, 7.166], [7.299, 7.582, 7.754], [2.523, 3.4, 12.054], [8.088, 9.849, 9.414], [10.01, 4.13, 21.6], [5.354, 0.035, 6.136], [7.122, 10.22, 13.714], [2.321, 7.546, 6.098], [3.734, 9.686, 19.597], [0.442, 1.669, 16.667], [3.537, 4.227, 25.472], [5.983, 7.722, 25.52], [7.471, 0.921, 21.942], [6.302, 5.97, 23.708], [7.419, 0.722, 23.988], [4.883, 4.529, 21.485], [3.582, 5.967, 23.512], [3.611, 5.57, 15.343], [2.28, 8.011, 21.812], [8.836, 9.469, 23.511], [7.42, 4.221, 23.994], [8.79, 7.722, 25.469], [3.536, 0.723, 25.463], [2.171, 7.719, 23.99], [5.978, 0.717, 25.513], [9.455, 2.824, 15.784], [6.882, 2.47, 19.954], [9.406, 2.845, 19.366], [8.131, 9.561, 21.202], [10.309, 4.292, 14.582], [8.784, 0.724, 25.464], [7.334, 5.541, 16.322], [4.056, 5.455, 17.774], [10.084, 5.97, 25.097], [9.806, 8.263, 21.256], [2.171, 4.221, 23.994], [4.836, 9.468, 25.092], [6.301, 2.472, 23.706], [1.056, 9.47, 23.71], [5.945, 0.601, 19.476], [1.472, 2.131, 19.572], [5.982, 4.217, 25.524], [8.249, 5.705, 19.989], [8.83, 2.475, 23.512], [4.833, 5.968, 25.1], [2.168, 0.722, 23.992], [3.581, 2.478, 23.513], [9.568, 6.094, 21.397], [7.422, 7.719, 23.994], [2.835, 2.181, 20.927], [1.052, 5.969, 23.703], [2.183, 0.495, 21.864], [5.789, 5.699, 19.053], [9.901, 0.54, 21.119], [8.876, 2.556, 21.266], [8.788, 4.227, 25.47], [3.584, 9.467, 23.507], [1.051, 2.47, 23.702], [4.778, 0.935, 21.523], [4.63, 7.212, 21.196], [2.322, 4.001, 21.835], [5.32, 3.991, 17.117], [0.853, 9.517, 21.212], [7.465, 7.53, 21.871], [10.083, 9.469, 25.099], [2.893, 5.91, 21.266], [0.733, 7.718, 25.52], [0.727, 0.722, 25.521], [4.833, 2.47, 25.099], [2.674, 0.355, 16.802], [0.731, 4.218, 25.52], [7.364, 4.046, 21.919], [3.54, 7.721, 25.462], [4.265, 9.259, 21.407], [10.082, 2.47, 25.097], [6.268, 5.993, 20.943], [10.164, 4.407, 17.21], [5.737, 2.755, 21.572], [6.307, 9.468, 23.7], [8.83, 5.972, 23.511], [0.904, 9.633, 19.28], [0.062, 2.204, 12.248], [2.459, 8.96, 17.929], [6.576, 6.201, 12.228], [5.188, 7.222, 16.627], [8.019, 10.428, 19.33], [5.835, 6.707, 14.431], [6.146, 9.402, 20.651], [4.718, 10.236, 12.493], [10.032, 0.854, 18.726], [9.485, 8.958, 14.822], [2.538, 4.032, 17.289], [1.312, 5.454, 16.005], [7.489, 4.279, 18.245], [1.548, 0.419, 14.407], [6.836, 0.836, 15.699], [7.96, 2.448, 17.001], [9.171, 0.725, 15.031], [0.825, 4.19, 19.102], [7.678, 8.252, 15.857], [3.961, 2.177, 17.212], [2.847, 9.747, 13.208], [8.215, 5.837, 13.53], [0.884, 6.066, 20.524], [9.877, 9.573, 12.583], [4.321, 2.249, 19.531], [8.745, 1.274, 12.908], [0.51, 9.492, 16.427], [5.942, 3.965, 14.866], [5.617, 0.561, 17.576]]}, "structure_after_r2SCAN": {"cell_angstrom": [10.5, 10.5, 31.0], "elements": "Si Si O O Si O O Si O Si Si Si O O O O Si Si O O O O Si O O O O O Si O Si O O O O O Si O Si O Si O O O O O O O O O Si O Si Si Si Si O Si O O O O O Si Si O O O O O O Si O O O O O O Hf O O O O O Hf O O Hf O Hf O O Hf O O O Hf Hf O Hf Hf O O Hf O O O O Hf Hf O Hf Hf Hf O O O O Hf O O O O O O O Hf O Hf Hf O O Hf O O O O Hf Hf Hf O Hf O O O O Dy Dy O O O O O Dy Dy O Dy Dy O Dy O O Dy O Dy Dy O O O O Dy O Dy O", "tags": "100111101110010111010010101001011010100111000111111010001110000100111010112212212112222221111121121222211212222121211112221111112122212121211122111111111111111111111111111111", "positions_angstrom": [[9.655, 5.592, 13.656], [10.06, 7.42, 6.575], [2.42, 7.739, 7.713], [3.4, 7.951, 10.039], [1.047, 0.335, 15.836], [0.859, 3.249, 9.927], [7.101, 4.499, 10.961], [6.4, 3.985, 7.121], [6.902, 0.478, 11.331], [4.129, 6.872, 15.074], [6.546, 6.822, 15.78], [7.18, 6.887, 6.269], [9.618, 8.591, 7.627], [6.384, 8.248, 11.634], [2.889, 2.609, 8.637], [0.54, 9.496, 10.012], [1.267, 2.478, 11.334], [8.017, 3.942, 9.811], [6.654, 5.325, 6.179], [10.404, 5.359, 12.218], [2.307, 5.9, 5.918], [6.117, 7.909, 5.538], [3.671, 4.43, 11.794], [0.992, 3.598, 7.112], [4.201, 4.276, 10.253], [8.722, 7.001, 5.709], [9.592, 7.43, 10.854], [6.251, 1.048, 8.685], [8.091, 9.01, 7.992], [10.388, 6.789, 14.516], [3.432, 8.661, 8.564], [1.98, 0.996, 10.88], [1.541, 8.15, 11.9], [0.709, 1.144, 8.559], [4.918, 4.383, 12.79], [4.889, 4.062, 7.691], [10.212, 5.906, 10.721], [2.571, 5.163, 8.392], [4.986, 8.916, 6.163], [2.882, 4.847, 19.279], [1.547, 0.162, 9.523], [3.294, 8.16, 14.659], [0.806, 8.001, 5.671], [0.138, 6.085, 7.336], [6.625, 2.439, 6.54], [2.269, 6.622, 17.227], [8.218, 2.234, 9.947], [9.375, 4.884, 9.812], [4.942, 1.83, 15.137], [1.209, 6.256, 10.162], [2.371, 7.051, 10.938], [2.778, 10.134, 8.556], [0.001, 8.701, 11.324], [1.266, 2.675, 8.446], [3.678, 4.028, 8.758], [6.469, 0.862, 7.06], [3.224, 6.043, 11.866], [6.204, 9.695, 12.282], [7.647, 2.659, 14.144], [7.447, 4.266, 8.32], [7.717, 10.283, 7.004], [4.834, 8.659, 7.769], [3.55, 8.438, 5.476], [7.389, 0.796, 9.811], [1.484, 5.181, 7.166], [7.299, 7.582, 7.754], [2.449, 3.389, 12.043], [8.086, 9.841, 9.413], [9.699, 3.687, 21.449], [5.354, 0.035, 6.136], [7.139, 9.954, 13.604], [2.321, 7.546, 6.098], [3.452, 9.303, 19.386], [0.237, 1.574, 16.565], [3.182, 3.799, 25.223], [5.628, 7.294, 25.271], [7.176, 0.492, 21.677], [5.948, 5.542, 23.459], [7.064, 0.294, 23.738], [4.578, 4.167, 21.28], [3.227, 5.538, 23.262], [3.44, 5.424, 15.182], [1.958, 7.569, 21.579], [8.481, 9.041, 23.262], [7.065, 3.793, 23.745], [8.435, 7.294, 25.219], [3.181, 0.294, 25.214], [1.816, 7.291, 23.74], [5.623, 0.289, 25.264], [9.242, 2.714, 15.663], [6.69, 2.105, 19.713], [9.236, 2.432, 19.147], [7.874, 9.136, 20.979], [10.046, 4.226, 14.466], [8.429, 0.296, 25.215], [7.102, 5.364, 16.144], [3.857, 5.232, 17.612], [9.729, 5.541, 24.848], [9.527, 7.827, 21.043], [1.816, 3.793, 23.745], [4.481, 9.04, 24.842], [5.946, 2.044, 23.456], [0.701, 9.042, 23.46], [5.799, 0.212, 19.258], [1.296, 1.675, 19.332], [5.627, 3.789, 25.274], [7.989, 5.316, 19.825], [8.475, 2.047, 23.262], [4.478, 5.54, 24.85], [1.813, 0.294, 23.743], [3.226, 2.05, 23.264], [9.334, 5.645, 21.202], [7.068, 7.291, 23.744], [2.581, 1.75, 20.752], [0.697, 5.541, 23.453], [1.895, 0.054, 21.63], [5.55, 5.436, 18.891], [9.637, 0.105, 20.88], [8.594, 2.13, 21.011], [8.433, 3.799, 25.22], [3.229, 9.039, 23.258], [0.696, 2.042, 23.453], [4.509, 0.521, 21.32], [4.355, 6.838, 21.04], [2.01, 3.574, 21.566], [5.12, 3.765, 16.972], [0.585, 9.067, 20.969], [7.149, 7.158, 21.658], [9.728, 9.041, 24.849], [2.635, 5.503, 21.061], [0.378, 7.29, 25.27], [0.372, 0.294, 25.272], [4.478, 2.042, 24.849], [2.458, 0.207, 16.661], [0.376, 3.79, 25.27], [7.045, 3.647, 21.677], [3.185, 7.292, 25.213], [4.013, 8.888, 21.187], [9.727, 2.042, 24.847], [5.992, 5.627, 20.792], [9.934, 4.196, 17.076], [5.439, 2.388, 21.27], [5.952, 9.04, 23.451], [8.475, 5.544, 23.262], [0.643, 9.182, 19.043], [-0.012, 2.172, 12.202], [2.236, 8.738, 17.663], [6.442, 6.155, 12.156], [4.999, 7.027, 16.542], [7.795, 10.063, 19.087], [5.632, 6.687, 14.311], [5.894, 8.997, 20.388], [4.678, 10.108, 12.539], [9.862, 0.439, 18.501], [9.242, 8.819, 14.674], [2.343, 3.776, 17.071], [1.14, 5.253, 15.885], [7.248, 4.066, 18.068], [1.416, 0.441, 14.286], [6.658, 0.635, 15.547], [7.654, 2.312, 16.751], [9.016, 0.63, 14.915], [0.638, 3.765, 18.889], [7.488, 8.103, 15.804], [3.796, 1.949, 17.088], [2.761, 9.69, 13.231], [8.121, 6.004, 13.434], [0.61, 5.597, 20.298], [9.822, 9.52, 12.51], [4.142, 1.962, 19.423], [8.674, 1.191, 12.808], [0.265, 9.44, 16.262], [5.79, 3.746, 14.772], [5.42, 0.28, 17.372]]}, "notes_on_the_results": {"known_limit": "Where our DFT code holds a lanthanide's 4f shell in the core, it uses pslibrary's PAW files with an added f projector. That projector was set by agreement with VASP, so a repeat in VASP isn't wholly independent. "}, "run_times": ["melt and quench of 2 cells with the learned potential PET-MAD, 64 runs (174 atoms): 2,479 to 5,408 s each on 4 vCPUs (AMD EPYC, Intel Xeon).", "r²SCAN relaxation in our DFT code, 127 runs (174 atoms): 151 to 1,354 s each on 16 vCPUs (AMD EPYC, Intel Xeon).", "HSE06 single point in our DFT code, 4 runs (174 atoms): 646 to 1,273 s each on 16 vCPUs (AMD EPYC, Intel Xeon)."]}